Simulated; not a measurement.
{"formula": "BiZn2VO6", "space_group": "P-1", "property": "quasiparticle band gap", "method": {"name": "G₀W₀ from r²SCAN with the DFT code's correction for the incomplete basis and the self-energy's off-diagonal terms, without phonons or spin–orbit coupling, but for the values that name the coupling", "program": "The DFT code, with the basis correction and the off-diagonal terms from", "known_error": "In our tests on 28 compounds of Ti, V or Cr, G₀W₀ from r²SCAN with the basis correction and the self-energy's diagonal alone missed 9 measured band gaps by 0.3 eV on average (by 6% in the median) and by 0.9 at worst, and was too wide in 7 and too narrow in 2. It lay from 0.27 eV below to 2.61 eV above the 19 measured optical gaps, which excitons can lower, and differed from them by 32% in the median. Spin–orbit coupling was included in 24 of those tests. This record also has the off-diagonal terms, which usually narrow the gaps of Zn's oxides. With them, we have no test against measurement on like compounds."}, "notes": ["For the gap with spin–orbit coupling, each band edge is moved as the coupling moves it in r²SCAN.", "Excitons absorb light below this gap: by some tens of meV in a covalent semiconductor, by up to several tenths of an eV in an oxide, and by 1 to 4 eV where molecular ions or separate groups, such as NO₂⁻ or VO₄³⁻, hold them.", "Coordinates of k are in the reciprocal axes of the conventional cell."], "values": {"band_gap_eV": 4.49, "gap_type": "indirect, but nearly direct", "valence_top_at": "near k = (−0.12, 0.28, 0.41)", "conduction_bottom_at": "zone-boundary point k = (0, 0.5, 0.5)", "least_direct_gap_eV": 4.53, "least_direct_gap_at": "zone-boundary point k = (0, 0.5, 0.5)", "numerical_error_eV": 0.25, "quasiparticle_weight_at_valence_top": 0.76, "quasiparticle_weight_at_conduction_bottom": 0.73, "gap_between_the_same_states_in_r²SCAN_eV": 3.03, "gap_between_the_same_states_with_bare_exchange_eV": null, "band_gap_with_spin_orbit_eV": 4.46, "least_direct_gap_with_spin_orbit_eV": 4.5}, "measured": ["Measured: band gap 2.4 eV (powder, diffuse reflectance)."], "structure": {"cell": {"a": 5.725, "b": 6.863, "c": 6.897, "alpha": 80.32, "beta": 79.11, "gamma": 80.56}, "sites": [["Bi", "2i", 0.2157, 0.2963, 0.2147], ["Zn", "2i", 0.2762, 0.9082, 0.5885], ["Zn", "2i", 0.2792, 0.3876, 0.6719], ["V", "2i", 0.2284, 0.8052, 0.1148], ["O", "2i", 0.009, 0.3131, 0.8941], ["O", "2i", 0.135, 0.6605, 0.6209], ["O", "2i", 0.1393, 0.9848, 0.279], ["O", "2i", 0.3373, 0.9058, 0.8823], ["O", "2i", 0.3581, 0.1904, 0.494], ["O", "2i", 0.4448, 0.6222, 0.1944]], "relaxed_in": "r²SCAN", "starting_structure": "a calculated one from the Materials Project"}, "ground_state": {"method": "r²SCAN", "program": "dft", "energy_above_hull_meV_per_atom": 3, "band_gap_eV": 3.02, "band_gap_with_spin_orbit_eV": 2.99, "magnetic_order": "none"}, "notes_on_the_results": {"notes": ["At their nearest, the two edges' k-points lie 0.23 Å⁻¹ apart.", "Other k-points, in another valley or along a flat band, lie so near an edge in energy that whether the gap is direct is too close to tell. Taken at face value, the conduction band is 0.02 eV higher at the zone-boundary point k = (0, 0.5, 0) than at the zone-boundary point k = (0, 0.5, 0.5).", "On 27 k-points, with the screening and the empty bands cut off at 100 eV, G₀W₀'s gap is an unconverged 4.83 eV between the two states that form the edges with the basis correction, but before the bands mix. Extrapolating the mesh, from 12 and 27 points, changes that by −0.01 eV. The DFT code's own correction for the incomplete basis, taken from two further runs on that finer mesh, one without it and one with it and with the program's own choice of bands and screening cutoff, changes it by −0.23 eV. The self-energy's off-diagonal terms, which let the bands mix, are from one more run on that mesh, and change the gap by −0.10 eV. An edge lies between the mesh's points, where the correction is interpolated. The numerical error is about ±0.25 eV, mostly from the basis. The basis's share of that error isn't measured for this crystal, but is taken as 40% of the correction, and at least 0.25 eV. That of the mixing isn't estimated, and is left out.", "An edge lies at a k-point that only the coarser mesh has, so the gap with bare exchange isn't given.", "Where r²SCAN mixes Zn's filled 3d levels into the valence top, the off-diagonal terms can undo part of that and raise the top, though no second code has checked by how much.", "The weights Z, the gaps between the same states and any remark on the bands' order are for the states before they mix.", "The compact d levels of V and Zn converge very slowly with the basis in GW, so where they form a band edge, the gap rests on the DFT code's correction for that basis, and may be off by a few tenths of an eV. Its accuracy isn't established for V and Zn, where the error may be larger.", "The quasiparticle equation is linearised, but for the off-diagonal terms' effect, which is the difference between its roots with and without them. The weights Z are from the runs without the basis correction.", "The DFT code gives the quasiparticle levels and their correction for the basis, and our own scripts extrapolate them in k-points and interpolate them onto a denser mesh of k-points."]}, "run_times": {"this_property": ["G₀W₀@r²SCAN quasiparticle energies with their ground state, 2 runs (20 atoms, 678 bands, 100 eV screening cutoff): 24 s (12 k-points) and 83 s (3×3×3 k-mesh) on 16 vCPUs (Intel Xeon).", "r²SCAN single point with band energies, 2 runs (20 atoms, 36 k-points): 13 s (bands at 2 k-points) and 23 s (bands at 16 k-points) on 4 vCPUs (Intel Xeon).", "G₀W₀@r²SCAN quasiparticle energies without the basis correction, with their ground state (20 atoms, 3×3×3 k-mesh, 678 bands, 100 eV screening cutoff): 1.7 min on 4 vCPUs (Intel Xeon).", "G₀W₀@r²SCAN quasiparticle energies with the basis correction, with their ground state (20 atoms, 3×3×3 k-mesh, 456 bands, 100 eV screening cutoff): 2.0 min on 4 vCPUs (Intel Xeon).", "G₀W₀@r²SCAN quasiparticle energies with the basis correction and off-diagonal terms, with their ground state (20 atoms, 3×3×3 k-mesh, 456 bands, 100 eV screening cutoff): 4.2 min on 4 vCPUs (Intel Xeon).", "r²SCAN+SOC single point with band energies (20 atoms, 36 k-points, with a search for the band edges over many further k-points): 4 s on one H100 GPU.", "Together these used 62 vCPU-minutes and 4 s of an H100."]}}